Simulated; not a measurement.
{"formula": "Ni2MnGe", "space_group": "Fm-3m", "property": "relaxed structure and formation energy", "method": {"name": "r²SCAN", "program": "dft", "known_error": "On magnetic metals in our tests, it missed measured formation enthalpies by 0.08 eV per atom and volumes by 2% on average."}, "notes": ["A learned potential took the relaxation's first steps, and DFT finished it. No distortion of lower symmetry was looked for, except any that an order of spins or orbitals brings, so the crystal may be unstable against one.", "The hull is built from a list of measured and predicted phases of these elements, in the same method. Most of those were relaxed by a learned potential and then loosely by DFT, which in a few left the potential's cell as it was.", "In our tests the cohesive energies of 22 transition metals missed by 0.4 eV per atom on average, and a compound carries its elements' errors in proportion.", "The states at the Fermi level are averaged over about 0.1 eV.", "Our list of phases has no other structure of this formula, so none was compared.", "r²SCAN can give a metal moments that are too large, or that the real one lacks, and can choose the wrong order."], "structure": {"cell": {"a": 5.767}, "sites": [["Ni", "8c", 0.25, 0.25, 0.25], ["Mn", "4a", 0, 0, 0], ["Ge", "4b", 0.5, 0.5, 0.5]], "relaxed_in": "r²SCAN", "before_relaxation": {"source": "a calculated one from the Materials Project", "space_group": "Fm-3m", "cell": {"a": 5.799}, "sites": [["Ni", "8c", 0.25, 0.25, 0.25], ["Mn", "4a", 0, 0, 0], ["Ge", "4b", 0.5, 0.5, 0.5]]}}, "values": {"formation_energy_eV_per_atom": -0.287, "energy_above_hull_meV_per_atom": 20, "cohesive_energy_eV_per_atom": 4.39, "band_gap_eV": 0.0, "states_at_fermi_level_per_eV_per_atom": 0.52, "unenhanced_sommerfeld_coefficient_mJ_per_K2_per_mol_of_atoms": 1.23, "density_g_per_cm3": 8.48, "volume_Å3_per_atom": 11.99, "magnetic_order": "ferromagnetic", "kind_of_order_is_decided_in_this_method": true, "net_moment_μB_per_formula_unit": 4.34, "dimensions_of_bonding": 3, "is_polar": false, "nearest_neighbours_Å": {"Ni–Ge": 2.5, "Ni–Mn": 2.5}, "neighbours": {"Ni": "4 Mn at 2.50 Å, 4 Ge at 2.50 Å and 6 Ni at 2.88 Å", "Mn": "8 Ni at 2.50 Å and 6 Ge at 2.88 Å", "Ge": "8 Ni at 2.50 Å and 6 Mn at 2.88 Å"}, "lowest_mixture_of_other_formulas": [{"formula": "Mn6Ni16Ge7", "space_group": "Fm-3m", "share_of_atoms": 0.725, "formation_energy_eV_per_atom": -0.304, "structure_is_from": "the Materials Project"}, {"formula": "MnNiGe", "space_group": "Pnma", "share_of_atoms": 0.225, "formation_energy_eV_per_atom": -0.32, "structure_is_from": "the Materials Project"}, {"formula": "MnNi", "space_group": "Pm-3m", "share_of_atoms": 0.05, "formation_energy_eV_per_atom": -0.292, "structure_is_from": "the Materials Project"}], "energy_above_that_mixture_meV_per_atom": 20}, "measured": ["The measured magnetic order of its Mn atoms is ferromagnetic, from the magnetisation, on a polycrystal with some Ni₅Mn₄Ge₃ (Adem et al., arXiv:1408.4241, 2014).", "The measured Curie temperature of its Mn atoms is 300 K, from the magnetisation, on a polycrystal with some Ni₅Mn₄Ge₃ (Adem et al., arXiv:1408.4241, 2014).", "A real order can be non-collinear, or repeat over a longer distance than any of the few arrangements that are calculated."], "notes_on_the_results": {"notes": ["The formation energy is relative to ferromagnetic fcc Ni, antiferromagnetic δ-Mn (lower in r²SCAN than its usual form) and diamond Ge.", "The relaxed crystal is itself among the listed phases, one from the Materials Project, and the Materials Project or the COD lists a sample in its space group."]}, "run_times": {"relaxation_and_ground_state": ["r²SCAN single point, 7 runs (spin-polarised): from 6 s (4 atoms, 6×6×6 k-mesh) to 34 s (8 atoms, 864 k-points) on 4 vCPUs (AMD EPYC), summing to 1.9 min.", "r²SCAN single point (16 atoms, 256 k-points, spin-polarised, light settings): 11 s on 16 vCPUs (AMD EPYC).", "r²SCAN relaxation (4 atoms, 9×9×9 k-mesh, spin-polarised, 4 steps): 25 s on 4 vCPUs (AMD EPYC).", "r²SCAN relaxation, 2 runs (spin-polarised): 22 s (4 atoms, 16×16×16 k-mesh, 4 steps) and 35 s (8 atoms, 500 k-points, 7 steps) on 16 vCPUs (AMD EPYC).", "r²SCAN single point with band energies (4 atoms, 16×16×16 k-mesh, bands at 145 k-points, spin-polarised): 35 s on 4 vCPUs (AMD EPYC).", "Together these used 30 vCPU-minutes."]}}